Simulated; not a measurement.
{"formula": "NiO2", "space_group": "P-3m1", "property": "lattice thermal conductivity", "of": {"temperature_K": 600}, "method": {"name": "the phonons' Boltzmann equation with three-phonon, four-phonon and isotope scattering, and wave-like tunnelling between branches, on forces from r²SCAN+U+rVV10", "program": "The DFT code, phono3py 4.13 and FourPhonon 1.3, with our own scripts for the force constants", "known_error": "In our test of r²SCAN+rVV10 near 300 K on 14 crystals of layers or chains, and none of molecules, it was typically a factor of 1.4 from the measured value, and mostly too high."}, "notes": ["The conductivity is a mean over directions, for the perfect lattice as it is at 0 K, whether or not that survives to this temperature.", "The force constants were fitted to the forces in 96 randomly displaced supercells, with Born charges found by perturbation theory with r²SCAN+U.", "Across weak bonds the value is the least sure: in three layered crystals, other random supercells moved it by 11 to 24%, and the ratio of the best direction to the worst by up to 37%.", "The strongest bonds set the cubic forces' share, which says little of a loosely held atom.", "The carriers' medians are weighted by the heat that each mode carries, and that of the free path needn't be the product of the other two. These medians follow whichever modes still carry the heat, so more scattering can raise them.", "The carriers' speed along a direction is only its part that way, and the figures that name no direction are of the mean.", "Branches are counted from the lowest at each wavevector.", "The phonons' mesh has 5,733 wavevectors, and a listed mode's share of the heat is that of all its equivalent wavevectors together. The modes nearest Γ also stand for the longer waves that the mesh misses, so their shares, and those of the lowest frequencies, depend on the mesh.", "The grains' walls are taken to scatter every phonon. The values by axis within one grain have the bulk crystal's tunnelling.", "Wavevectors q are in the reciprocal axes of the conventional cell.", "The remaining notes are on the crystal's structure and ground state.", "In a compound of low-spin Fe, Co or Ni without moments, the gap in r²SCAN+U+rVV10 can be too wide as well as too narrow."], "caution": "Some of these results are doubtful; see the notes after them.", "structure": {"cell": {"a": 2.77, "c": 4.35}, "sites": [["Ni", "1a", 0, 0, 0], ["O", "2d", "1/3", "2/3", 0.2171]], "relaxed_in": "r²SCAN+U+rVV10 (U = 2.4 eV on Ni)", "starting_structure": "a calculated one from the Materials Project"}, "values": {"conductivity_W_per_m_K": 120, "conductivity_by_axis_W_per_m_K": {"a": 180, "b": 180, "c": 2.6}, "isotopically_pure_conductivity_W_per_m_K": 130, "conductivity_in_100_nm_grains_W_per_m_K": 67, "conductivity_by_axis_within_one_100_nm_grain_W_per_m_K": {"a": 99, "b": 99, "c": 1.5}, "frequency_below_which_heat_is_carried_in_100_nm_grains_cm-1": {"50%": 203, "90%": 383}, "percent_of_heat_by_the_lowest_three_branches_in_100_nm_grains": 94, "lattice_thermal_diffusivity_mm2_per_s": 31, "isochoric_heat_capacity_MJ_per_m3_K": 3.81, "heat_carriers": {"median_free_path_nm": 75, "median_speed_km_per_s": 5.3, "median_lifetime_ps": 11, "percent_of_heat_capacity_that_carries_half_the_heat": 6.7}, "heat_carriers_along_the_best_direction": {"median_speed_km_per_s": 4.5, "median_lifetime_ps": 11, "percent_of_heat_capacity_that_carries_half_the_heat": 4.1}, "heat_carriers_along_the_worst_direction": {"median_speed_km_per_s": 1.6, "median_lifetime_ps": 14, "percent_of_heat_capacity_that_carries_half_the_heat": 0.31}, "frequency_below_which_heat_is_carried_cm-1": {"50%": 184, "90%": 346}, "percent_of_heat_by_frequency_cm-1": {"0 to 50": 4, "50 to 100": 13, "100 to 150": 18, "150 to 200": 23, "200 to 250": 18, "250 to 300": 10, "300 to 350": 5, "350 to 400": 4, "400 to 450": 2, "over 450": 4}, "percent_of_heat_by_branch": {"1": 27, "2": 34, "3": 35, "4": 1, "5": 1, "6": 0, "7 to 9": 1}, "modes_that_carry_the_most_heat": [{"branch": 3, "at": "q = (1/21, 0, 0)", "equivalent_wavevectors": 6, "frequency_cm-1": 58, "speed_km_per_s": 8.7, "lifetime_ps": 70, "percent_of_heat": 1.6}, {"branch": 3, "at": "q = (1/21, 0, 1/13)", "equivalent_wavevectors": 6, "frequency_cm-1": 58, "speed_km_per_s": 8.6, "lifetime_ps": 70, "percent_of_heat": 1.3}, {"branch": 3, "at": "q = (0, 1/21, 1/13)", "equivalent_wavevectors": 6, "frequency_cm-1": 60, "speed_km_per_s": 8.6, "lifetime_ps": 52, "percent_of_heat": 1.0}, {"branch": 3, "at": "q = (1/21, 1/21, 1/13)", "equivalent_wavevectors": 12, "frequency_cm-1": 101, "speed_km_per_s": 8.5, "lifetime_ps": 25, "percent_of_heat": 0.7}, {"branch": 3, "at": "q = (1/21, 0, 2/13)", "equivalent_wavevectors": 6, "frequency_cm-1": 60, "speed_km_per_s": 8.1, "lifetime_ps": 56, "percent_of_heat": 0.7}, {"branch": 2, "at": "q = (1/21, 0, 0)", "equivalent_wavevectors": 6, "frequency_cm-1": 36, "speed_km_per_s": 5.5, "lifetime_ps": 81, "percent_of_heat": 0.7}, {"branch": 2, "at": "q = (0, 1/21, 1/13)", "equivalent_wavevectors": 6, "frequency_cm-1": 36, "speed_km_per_s": 5.2, "lifetime_ps": 97, "percent_of_heat": 0.7}, {"branch": 3, "at": "q = (1/21, 1/21, 2/13)", "equivalent_wavevectors": 12, "frequency_cm-1": 102, "speed_km_per_s": 8.3, "lifetime_ps": 22, "percent_of_heat": 0.6}], "heat_capacity_weighted_anharmonic_linewidth_percent_of_frequency": 0.47, "cubic_forces_at_classical_thermal_displacements_percent_of_harmonic": 16, "four_phonon_percent_of_heat_carrying_phonons_scattering": 7, "tunnelling_percent_of_conductivity": 0}, "ground_state": {"method": "r²SCAN+U+rVV10", "program": "dft", "energy_above_hull_meV_per_atom": 156, "magnetic_order": "none"}, "notes_on_the_results": {"notes": ["The conductivity would be 18% higher without four-phonon scattering, and 22% lower in the relaxation-time approximation.", "Our own correction for the longest sound waves, which phono3py's mesh samples poorly, gives 3% of the conductivity.", "By the fitted force constants, the lowest optical mode at Γ is 544 cm⁻¹, moving the atoms mostly perpendicular to c, with 100% of its kinetic energy on O; and the lowest mode of the waves that double the cell, at A, is 38 cm⁻¹, moving the atoms mostly perpendicular to c, with 66% of its kinetic energy on Ni and 34% on O. Under 40 cm⁻¹ the fit can be off by tens of cm⁻¹, and can hide a weak instability.", "A separate calculation of its harmonic spectrum, by frozen waves, found no imaginary mode at its own wavevectors."]}, "run_times": {"this_property": ["Drawing of randomly displaced supercells: 1 s on 4 vCPUs (AMD EPYC).", "r²SCAN+U+rVV10 single point, 20 runs: from 6 s (30 atoms, 24 k-points) to 13 s (30 atoms, 3×3×3 k-mesh) on 16 vCPUs (AMD EPYC), summing to 3.0 min.", "r²SCAN+U+rVV10 single point, 80 runs: from 11 s (18 atoms, 36 k-points) to 22 s (27 atoms, 24 k-points) on 4 vCPUs (AMD EPYC), summing to 21 min.", "r²SCAN+U DFPT permittivity and Born charges with their ground state (3 atoms, 600 k-points, 600-point k-mesh for the field's response in a reduced basis, 1,568-point k-mesh for the sum of the electric susceptibility): 62 s on 4 vCPUs (AMD EPYC).", "phono3py and FourPhonon, phonon Boltzmann transport with three-phonon scattering and randomly sampled four-phonon processes, after a fit of force constants to given forces (3 atoms, 5,733 three-phonon q-points): 6.8 min on 16 vCPUs (AMD EPYC).", "Together these used 4.1 vCPU-hours."]}}